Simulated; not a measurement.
{"formula": "Sr3B6O11F2", "space_group": "P2_1", "property": "point defect", "of": {"defect": "O on F's site", "site": ["F", "2a", 0.3357, 0.4404, 0.9021]}, "method": {"name": "HSE06 supercell at one k-point, with the atoms held where r²SCAN left them after a search in PBEsol, and corrected for its size", "program": "VASP 6.6.1, with our DFT code for the band gap and the permittivities, and pydefect 0.10.1 for the correction"}, "notes": ["Only the nearest neighbours are listed, so longer bonds may be left out.", "The remaining notes are on the crystal's structure and ground state.", "The gap in r²SCAN is typically 20 to 30% too narrow, by our tests."], "caution": "Some of these results are doubtful; see the notes after them.", "values": {"host_band_gap_eV": 7.24, "stable_charges": [1, 0, -1], "transition_levels": [{"charges": "+1/0", "above_valence_band_eV": null, "below_conduction_band_eV": null}, {"charges": "0/-1", "above_valence_band_eV": 2.09, "below_conduction_band_eV": 5.15}]}, "structure": {"cell": {"a": 6.386, "b": 8.251, "c": 9.391, "beta": 101.55}, "sites": [["Sr", "2a", 0.0192, 0, 0.2369], ["Sr", "2a", 0.4354, 0.6391, 0.4683], ["Sr", "2a", 0.4536, 0.1555, 0.9474], ["B", "2a", 0.0094, 0.3154, 0.4439], ["B", "2a", 0.0698, 0.6382, 0.1436], ["B", "2a", 0.1044, 0.8607, 0.9369], ["B", "2a", 0.1078, 0.0988, 0.6272], ["B", "2a", 0.27, 0.3782, 0.2101], ["B", "2a", 0.3289, 0.8543, 0.7334], ["O", "2a", 0.0135, 0.1935, 0.7277], ["O", "2a", 0.0518, 0.4772, 0.4487], ["O", "2a", 0.0779, 0.0367, 0.9571], ["O", "2a", 0.0881, 0.292, 0.1628], ["O", "2a", 0.136, 0.7843, 0.079], ["O", "2a", 0.1622, 0.2111, 0.5148], ["O", "2a", 0.1809, 0.7518, 0.6281], ["O", "2a", 0.2726, 0.5435, 0.2003], ["O", "2a", 0.2959, 0.8265, 0.8785], ["O", "2a", 0.3075, 0.0237, 0.692], ["O", "2a", 0.4518, 0.295, 0.2727], ["F", "2a", 0.3357, 0.4404, 0.9021], ["F", "2a", 0.3722, 0.9209, 0.3884]], "relaxed_in": "r²SCAN", "starting_structure": "a measured one from the Crystallography Open Database"}, "ground_state": {"method": "r²SCAN", "program": "our DFT code", "energy_above_hull_meV_per_atom": 0, "magnetic_order": "none"}, "notes_on_the_results": {"notes": ["Charges from +3 to −1 were calculated, in a supercell of 88 atoms whose images lie 10.2 Å apart. There, at one mean-value k-point, away from Γ, VASP relaxed about 36 defect structures with PBEsol, and then, with r²SCAN, the best at each charge that the defect held. A relaxation stops, often at its first step in the second functional, once it is predicted to gain under 4 meV more in the first or 8 meV in the second, and that gain is counted. One that runs out of steps may have up to 50 meV left. The size correction (after Kumagai and Oba) uses a static permittivity of 7.3 to 8.6 by axis. Of two sites it is on the one that is lowest at a charge of −1, by 0.02 eV in PBEsol. Its other charges were started only there, and on another site its levels may differ.", "VASP then ran HSE06 on five of the defect's structures and on the perfect cell, with the atoms held. Those are the states that were stable in r²SCAN or might become so, and the hybrid hasn't tested any other charge. The valence-band top is the perfect cell's highest level, moved by r²SCAN's step from its k-point to the true top, and the gap of 7.2 eV is HSE06's by our DFT code.", "As the Fermi level rises through the gap, the defect's charge goes from +1 to 0, then −1. (0/−1) lies 2.09 eV above the valence-band top and 5.15 eV below the conduction-band bottom.", "At a charge of −1, it has 1 B at 1.46 Å, 3 Sr at 2.40 to 2.58 Å and 1 O at 2.83 Å, where F had 3 Sr at 2.43 to 2.49 Å and 1 O at 2.95 Å, and lies 1.0 Å off the site. At a charge of 0, with one unpaired electron and 96% of the atoms' spin on one O, it has 3 Sr at 2.49 to 2.56 Å, 2 O at 2.95 to 3.01 Å and 1 B at 2.99 Å, where F had 3 Sr at 2.43 to 2.49 Å, 2 O at 2.95 to 3.03 Å and 1 B at 3.05 Å. At a charge of +1, it has 1 O at 1.49 Å and 2 Sr at 2.40 to 2.49 Å, where F had 3 Sr at 2.43 to 2.49 Å and 1 O at 2.95 Å (of which 1 Sr is now 4.03 Å away), and lies 1.4 Å off the site.", "At a charge of +2, HSE06 leaves a force of 1.5 eV/Å, net of any in the perfect cell, on an atom of a localised state that misses being stable by 0.19 eV, so that state might gain up to some tenths of an eV by relaxing.", "HSE06 often makes so wide a gap too narrow, by a few tenths of an eV or, in the widest, by over 2 eV, so levels may lie further from one edge or both than is given, and one just inside the true gap may be missed.", "At positive charges the search also started with this O bonded to a neighbouring atom. The sites were compared without such starts, which only the reported one had. Where that left a charge with several likely forms, r²SCAN relaxed each, and chose among them. At 0 the hybrid was also run on a form or spin that lay a little higher, and took the lower by its own energies. A lower form that none of the starts leads to isn't ruled out.", "With two or more holes, this defect may have a lower structure than the search found, since the atoms around it can then bond or move in more ways than were tried. So the values that this is likeliest to change aren't given, and the others are for the structures that were found."], "on_the_method": {"known_error": "This sort of defect wasn't checked systematically, but donors' levels deeper than 0.1 eV were 0.3 eV from measured ones on average, and anion vacancies' 0.5 eV."}}, "run_times": {"this_property": ["Our DFT code, r²SCAN single point (44 atoms, 24 k-points): 37 s on 4 vCPUs (Intel Xeon 6975P-C).", "Our DFT code, HSE06 single point (44 atoms, 12 k-points): 64 s on 16 vCPUs (AMD EPYC).", "Our DFT code, r²SCAN single point with band energies (44 atoms, 36 k-points, bands at 4 k-points): 10 s on 16 vCPUs (AMD EPYC).", "Our DFT code, r²SCAN DFPT Γ-point phonons, permittivity and Born charges with their ground state (44 atoms, 24 k-points, further k-points of its own for the field's response): 3.6 min on 16 vCPUs (AMD EPYC).", "pydefect, finite-size charge corrections, 37 runs: 2 to 10 s each on 4 vCPUs, summing to 1.9 min.", "Its runs, timed or not, include those on the perfect crystal, and the semilocal search for the defect's structures."]}}